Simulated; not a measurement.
{"formula": "BaNiScSe3", "space_group": "P-1", "property": "magnetic ground state among collinear orders", "method": {"name": "r²SCAN+rVV10", "program": "dft", "known_error": "On insulators without a U in our tests, it told rightly whether a magnet has a net moment or is an antiferromagnet in 124 of 135, missed measured ordered moments by 0.4 μB on average, and gave an order to 9 of 22 that really have none. Its competing phases and elements may have used any of our builds. Put on one zero, their energies agreed within 0.13 meV per atom in nine of ten, but about one magnetic run in fifty ended in another state."}, "notes": ["The moments are spins alone, and a site's is that within a sphere whose radius is about 0.4 of its atom's shortest bond.", "r²SCAN's large moments can open a gap in a chalcogenide or pnictide of Fe, Co or Ni that is really a metal, as FeSe is, though a real gap may also be over twice as wide."], "caution": "Some of these results are doubtful; see the notes after them.", "values": {"magnetic_order": "antiferromagnetic", "kind_of_order_is_decided_in_this_method": true, "net_moment_μB_per_formula_unit": 0.0, "site_moments_μB": {"Ni": [0.89, -0.89]}, "list_of_orders_from_another_structure_or_filling": [{"order": "the ground state's order (spins opposed in half of the Ni–Ni pairs at 2.57 Å, half at 8.09 Å and half at 8.29 Å)", "energy_meV_per_magnetic_atom": -13.7}, {"order": "spins opposed in none of the Ni–Ni pairs at 2.57 Å, all at 8.09 Å and all at 8.29 Å", "energy_meV_per_magnetic_atom": -1.2}, {"order": "parallel spins", "energy_meV_per_magnetic_atom": 0}, {"order": "spins opposed in none of the Ni–Ni pairs at 2.57 Å, none at 8.09 Å and all at 8.29 Å", "energy_meV_per_magnetic_atom": 2.1}, {"order": "spins opposed in all of the Ni–Ni pairs at 2.57 Å, none at 8.09 Å and none at 8.29 Å (0.6 μB on Ni)", "energy_meV_per_magnetic_atom": 110}]}, "structure": {"cell": {"a": 3.994, "b": 8.522, "c": 9.06, "alpha": 72.55, "beta": 89.6, "gamma": 89.71}, "sites": [["Ba", "2i", 0.2423, 0.2956, 0.2477], ["Ni", "2i", 0.2128, 0.4258, 0.5802], ["Sc", "2i", 0.2446, 0.8224, 0.1549], ["Se", "2i", 0.2533, 0.9594, 0.8413], ["Se", "2i", 0.2548, 0.3873, 0.8617], ["Se", "2i", 0.2689, 0.7233, 0.4626]], "relaxed_in": "r²SCAN+rVV10", "starting_structure": "a calculated one from the Alexandria database"}, "ground_state": {"method": "r²SCAN+rVV10", "program": "dft", "energy_above_hull_meV_per_atom": 37}, "notes_on_the_results": {"notes": ["By their coarse meshes of k-points, the list's energies can be several meV off.", "The runs in the list of orders had another structure, spin state or filling of the orbitals than the ground state, so their energies don't measure the coupling of its spins.", "The crystal's relaxation began in space group P2_1/m with 12 atoms in the primitive cell, and didn't keep that symmetry.", "Spins are parallel out to 2.35 Å, and opposed in all of the Ni–Ni pairs at 2.80 Å and in all at 3.99 Å. The spins form alternating (1 0 −2) layers, 2.9 Å apart.", "This is the lowest state found from ten collinear starts. The list's distances and energies, per Ni, are from rougher runs with fewer k-points, on the structure to which parallel spins first relaxed. With the two compared states relaxed and with the full k-points, this state lies 23 meV per Ni below parallel spins. The list leaves out further states, from +4.5 up. In the list, the states at −1.2, 0, +2.1 and +110 are metals.", "Parallel spins gain 52 meV per Ni by a distortion that changes the crystal's symmetry, to which an opposed order led, and the comparison allows for that."]}}